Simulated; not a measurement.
{"formula": "Rb2UTa3O12", "space_group": "R-3m", "property": "magnetic ordering temperature, exchange couplings and magnons", "method": {"name": "r²SCAN linear response, with a classical Monte Carlo", "program": "The DFT code and UppASD 6.0.2", "known_error": "Our tests had too few crystals with such spins to give its error, but a weak ferromagnet's temperature can be over ten times too high."}, "notes": ["These values belong to the calculated collinear order, which may well not be the real one, and another order would have others.", "The spins are turned slightly, with all the electrons free to relax, and the energy is mapped on E = −Σ J e·e over pairs of unit vectors, so a positive J favours parallel spins.", "The response is on a k-mesh of 343 points, with 192 empty bands and a smearing of 0.1 eV.", "The model leaves out anisotropy, which can hold a collinear order against a small gain.", "The Curie–Weiss temperature is much rougher than an ordering temperature, and can have the wrong sign where couplings compete.", "A coupling's neighbours are the number of such pairs that an atom of its first site has, on average.", "An element's sites are numbered as they come in the structure.", "The values leave out spin–orbit coupling.", "The remaining notes are on the crystal's structure and ground state.", "Without a U, r²SCAN can turn an insulating oxide or halide with moments into a metal.", "r²SCAN can give a metal moments that are too large, or that the real one lacks, and can choose the wrong order."], "caution": "Some of these results are doubtful; see the notes after them.", "structure": {"cell": {"a": 7.42, "c": 18.942}, "sites": [["Rb", "6c", 0, 0, 0.3936], ["U", "3a", 0, 0, 0], ["Ta", "9d", 0.5, 0, 0.5], ["O", "18h", 0.1255, 0.8745, 0.184], ["O", "18h", 0.1294, 0.8706, 0.936]], "relaxed_in": "r²SCAN", "starting_structure": "a calculated one from the Alexandria database"}, "values": {"curie_temperature_K": null, "mean_field_temperature_K": null, "curie_weiss_temperature_K": 14, "model_keeps_the_order": false, "magnon_bandwidth_meV": null, "mean_spins_within_spheres_μB": {"O1": 0.06, "O2": 0.07}, "chief_couplings": [{"pair": "O1–O1", "distance_Å": 2.75, "neighbours": 2, "J_meV": 0.59}, {"pair": "O1–O1", "distance_Å": 2.79, "neighbours": 2, "J_meV": 0.08}, {"pair": "O1–O1", "distance_Å": 3.92, "neighbours": 2, "J_meV": 0.01}, {"pair": "O1–O1", "distance_Å": 7.54, "neighbours": 1, "J_meV": 0.23}, {"pair": "O1–O2", "distance_Å": 2.8, "neighbours": 4, "J_meV": 0.3}, {"pair": "O1–O2", "distance_Å": 4.83, "neighbours": 2, "J_meV": 0.13}, {"pair": "O2–O2", "distance_Å": 2.88, "neighbours": 2, "J_meV": 0.5}, {"pair": "O2–O2", "distance_Å": 2.94, "neighbours": 2, "J_meV": 0.78}, {"pair": "O2–O2", "distance_Å": 4.12, "neighbours": 1, "J_meV": 0.59}]}, "ground_state": {"method": "r²SCAN", "program": "dft", "energy_above_hull_meV_per_atom": 65, "magnetic_order": "ferromagnetic", "kind_of_order_is_decided_in_this_method": false}, "notes_on_the_results": {"notes": ["No d or f shell in it has a moment of over 0.25 μB, so the model takes the atoms with the largest moments for its spins. Such moments needn't act as rigid spins, so its temperatures may be far off.", "An oxide or a halide without a gap is often a false metal, whose couplings can be far from the real crystal's.", "In this calculation it is a metal.", "All of one atom's couplings add up to: O1 +3.80, O2 +3.72 meV. The model fades them out between 7 and 14 Å, and each sum is of the faded ones, though the chief couplings are given whole. Couplings that aren't listed change these sums markedly.", "Cooled in UppASD, the model ends in a spiral with a period of about 22 Å, 0.04 meV per spin below this order. That gain is 2.1% of the cooled state's energy. In that state the O1–O2 pairs at 2.80 Å that are parallel in this order have a mean cosine of +0.70, and the O2–O2 pairs at 6.72 Å that are parallel in this order have a mean cosine of −0.22.", "In a classical Monte Carlo (UppASD) the cooled state orders at 9.2 K, against 15 K in mean field. Since that state isn't the collinear order that was calculated, neither of its temperatures is given as a value. Couplings from small turns may not hold so far from the calculated order, so they suggest only that turning some spins would lower it. Moments this small change their size as they turn, which the model leaves out, so the temperatures may be wrong by a factor of two or more.", "The remaining notes are on the crystal's structure and ground state.", "The ground state's Fermi level lies about 0.3 eV below a gap of about 1.9 eV, with 1 hole between them for every 18 atoms."]}, "run_times": {"this_property": ["r²SCAN single point (18 atoms, 4×4×4 k-mesh, spin-polarised, light settings): 15 s on 4 vCPUs (Intel Xeon).", "r²SCAN single point with exchange couplings (18 atoms, 7×7×7 k-mesh, spin-polarised): 56 min on 16 vCPUs (AMD EPYC).", "UppASD, classical Heisenberg Monte Carlo temperature scan with the model's ground state (12 spins and 2,772 couplings per cell, supercells of some thousands of spins): 54 s on 16 vCPUs (AMD EPYC).", "Together these used 15 vCPU-hours."]}}